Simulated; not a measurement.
{"formula": "Ca2In7Sn2", "space_group": "C2/m", "property": "orbital make-up of the electronic states", "method": {"name": "r²SCAN, with Löwdin's projections of the states", "program": "our DFT code", "known_error": "In our tests on 61 crystals, our DFT code and VASP agreed within 0.05 eV on a centre and 1 point on a share nine times in ten, but another choice of orbitals often changes a share by 10 to 60% of itself, and typically moves a centre by 0.1 eV, or by 0.3 for an early metal's d and 0.7 for a metal's p."}, "notes": ["Our DFT code projects the states on free atoms' orbitals, made orthogonal by Löwdin's method, and our own script averages over energy, so counts and shares are approximate.", "A shell's centre is the mean energy of the middle 80% of its filled states, over all its element's atoms, and its marks are the means around their 10% and 90% points. Its count includes its share of the bonds, so a formally empty shell has one too.", "Energies are from the Fermi level, and states are counted down to −17 eV. A shell may have gaps between its marks, so its centre is a mean and needn't be a level. Weight in a distant band can pull a mark far out, and the centre too.", "Densities of states are of both spins, and are converged to about 5%, except beside narrow peaks and in dips. Those at the Fermi level are averaged over about 0.1 eV, so beside a steep edge they take in its tail.", "The rest of the states lies in shells that aren't named, such as most elements' outer s, or in no orbital, as between the atoms. Most metals' empty p shells aren't projected on, so their neighbours' counts and shares take in part of that weight.", "The empty d shell of Ca is projected on for the shares, and not for the counts.", "The d shell of Ca is wide enough to take in part of the neighbours' states, so its weight at the Fermi level can be too high.", "These states are calculated without spin–orbit coupling, which would split In 5p and Sn 5p.", "The remaining notes are on the crystal's structure and ground state.", "r²SCAN puts grey tin, the reference for Sn, about 0.1 eV per atom too far below white tin, the metal (against the real difference in Mehl et al., arXiv:2010.07168). So a metal's formation energy can be about 0.1 eV too high for each Sn atom, as our fit to measured intermetallics also finds, with a wide scatter. That changes its energy above the hull only where elemental Sn is a competing phase."], "values": {"filled_shells": {"In 5s": {"electrons_per_atom": 1.3, "centre_eV": -5.02, "lower_mark_eV": -8.6, "upper_mark_eV": -1.3}, "In 5p": {"electrons_per_atom": 1.9, "centre_eV": -3.35, "lower_mark_eV": -7.8, "upper_mark_eV": -0.6}, "Sn 5s": {"electrons_per_atom": 1.6, "centre_eV": -6.93, "lower_mark_eV": -9.0, "upper_mark_eV": -2.6}, "Sn 5p": {"electrons_per_atom": 2.9, "centre_eV": -2.33, "lower_mark_eV": -5.7, "upper_mark_eV": -0.6}}, "states_at_the_fermi_level_per_eV_per_atom": 0.42, "mean_states_per_eV_per_atom_in_ranges_from_the_fermi_level": {"−1.5 to 0 eV": 0.46, "−0.3 to 0 eV": 0.4, "0 to 0.3 eV": 0.46, "0 to 1.5 eV": 0.49}, "shares_at_the_fermi_level_percent": {"In 5p": 44, "Sn 5p": 20, "In 5s": 16, "Ca 3d": 14, "Sn 5s": 2, "the rest": 4}, "states_at_the_fermi_level_per_eV_per_atom_of_its_element": {"Ca 3d": 0.34, "In 5s": 0.11, "In 5p": 0.29, "Sn 5s": 0.048, "Sn 5p": 0.46}}, "structure": {"cell": {"a": 8.927, "b": 9.975, "c": 7.127, "beta": 108.09}, "sites": [["Ca", "4i", 0.2358, 0, 0.5013], ["In", "2a", 0, 0, 0], ["In", "4i", 0.3973, 0, 0.1374], ["In", "8j", 0.1719, 0.2564, 0.1672], ["Sn", "4h", 0, 0.2582, 0.5]], "relaxed_in": "r²SCAN", "starting_structure": "a calculated one from the Alexandria database"}, "ground_state": {"method": "r²SCAN", "program": "our DFT code", "energy_above_hull_meV_per_atom": 86, "magnetic_order": "none"}, "notes_on_the_results": {"notes": ["Within 1.5 eV of the Fermi level the density of states, per eV and atom and averaged over about 0.1 eV, is highest (0.53) at the upper end of that range. Within 1.5 eV of the Fermi level it is lowest (0.39) at −0.30 eV."]}, "run_times": {"this_property": ["Our DFT code, r²SCAN single point with density of states, 2 runs (11 atoms, 6×6×6 k-mesh, 10×10×10 k-mesh for the density of states): 44 to 48 s each on 16 vCPUs (AMD EPYC).", "Of these, the runs added for the analysis of the shells (methods run: r²SCAN) used 13 vCPU-minutes.", "Of these, the runs added for the analysis of the Fermi level (methods run: r²SCAN) used 12 vCPU-minutes.", "A calculation may also rest on runs that weren't added for it."]}}